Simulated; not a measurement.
{"formula": "W3MoTe2Se4S2", "space_group": "P3m1", "property": "orbital make-up of the electronic states", "method": {"name": "r²SCAN+rVV10, with Löwdin's projections of the states", "program": "our DFT code", "known_error": "In our tests on 61 crystals, our DFT code and VASP agreed within 0.05 eV on a centre and 1 point on a share nine times in ten, but another choice of orbitals often changes a share by 10 to 60% of itself, and typically moves a centre by 0.1 eV, or by 0.3 for an early metal's d and 0.7 for a metal's p."}, "notes": ["Our DFT code projects the states on free atoms' orbitals, made orthogonal by Löwdin's method, and our own script averages over energy, so counts and shares are approximate.", "A shell's centre is the mean energy of the middle 80% of its filled states, over all its element's atoms, and its marks are the means around their 10% and 90% points. Its count includes its share of the bonds, so a formally empty shell has one too.", "Energies are from the Fermi level, and states are counted down to −17 eV. A shell may have gaps between its marks, so its centre is a mean and needn't be a level. Weight in a distant band can pull a mark far out, and the centre too.", "Densities of states are of both spins, and are converged to about 5%, except beside narrow peaks and in dips. Those at the Fermi level are averaged over about 0.1 eV, so beside a steep edge they take in its tail.", "The rest of the states lies in shells that aren't named, such as most elements' outer s, or in no orbital, as between the atoms. Most metals' empty p shells aren't projected on, so their neighbours' counts and shares take in part of that weight.", "These states are calculated without spin–orbit coupling, which would split Se 4p, Te 5p and W 5d."], "caution": "The crystal's structure or ground state is in some doubt; see the notes after the results.", "structure": {"cell": {"a": 3.322, "c": 26.494}, "sites": [["W", "1a", 0, 0, 0], ["W", "1a", 0, 0, 0.4906], ["W", "1b", "1/3", "2/3", 0.738], ["Mo", "1b", "1/3", "2/3", 0.2521], ["Te", "1b", "1/3", "2/3", 0.0714], ["Te", "1b", "1/3", "2/3", 0.9286], ["Se", "1a", 0, 0, 0.6754], ["Se", "1a", 0, 0, 0.8005], ["Se", "1b", "1/3", "2/3", 0.428], ["Se", "1b", "1/3", "2/3", 0.5531], ["S", "1a", 0, 0, 0.1951], ["S", "1a", 0, 0, 0.3091]], "relaxed_in": "r²SCAN+rVV10", "starting_structure": "a calculated one from the Alexandria database"}, "values": {"filled_shells": {"W 5d": {"electrons_per_atom": 5.1, "centre_eV": -3.1, "lower_mark_eV": -7.9, "upper_mark_eV": -0.9}, "Mo 4d": {"electrons_per_atom": 5.1, "centre_eV": -4.01, "lower_mark_eV": null, "upper_mark_eV": -1.7}, "Te 5s": {"electrons_per_atom": 1.8, "centre_eV": -11.45, "lower_mark_eV": -13.3, "upper_mark_eV": -5.6}, "Te 5p": {"electrons_per_atom": 4.1, "centre_eV": -3.47, "lower_mark_eV": -6.5, "upper_mark_eV": -0.8}, "Se 4p": {"electrons_per_atom": 4.2, "centre_eV": -3.97, "lower_mark_eV": -6.4, "upper_mark_eV": -1.8}, "S 3p": {"electrons_per_atom": 4.3, "centre_eV": -4.38, "lower_mark_eV": -6.4, "upper_mark_eV": -2.3}}, "states_at_the_fermi_level_per_eV_per_atom": 0.062, "mean_states_per_eV_per_atom_in_ranges_from_the_fermi_level": {"−1.5 to 0 eV": 0.41, "−0.3 to 0 eV": 0.14, "0 to 0.3 eV": 0.032, "0 to 1.5 eV": 0.31}, "shares_at_the_fermi_level_percent": {"Te 5p": 57, "Mo 4d": 26, "W 5d": 9, "S 3p": 3, "the rest": 5}, "states_at_the_fermi_level_per_eV_per_atom_of_its_element": {"W 5d": 0.023, "Mo 4d": 0.19, "Te 5s": 0.0, "Te 5p": 0.21, "Se 4p": 0.0, "S 3p": 0.011}}, "ground_state": {"method": "r²SCAN+rVV10", "program": "our DFT code", "energy_above_hull_meV_per_atom": 80, "magnetic_order": "none"}, "notes_on_the_results": {"notes": ["Part of Mo 4d lies far down, among the s bands, which pull its lower mark down to −8.9 eV, so that isn't given as a value.", "Within 1.5 eV of the Fermi level the density of states, per eV and atom and averaged over about 0.1 eV, is highest (0.79) at −1.40 eV. Within 1.5 eV of the Fermi level it is lowest (0.032) at +0.10 eV.", "The remaining notes are on the crystal's structure and ground state.", "Another structure of this formula, one from the Materials Project in space group P3m1 too but with its atoms arranged differently, lies 15 meV per atom below the crystal.", "The ground state's bands, in r²SCAN+rVV10, touch or overlap only slightly, and that functional can close a real gap.", "Spin–orbit coupling takes the ground state's density of states at the Fermi level from 0.06 to 0.08 per eV per atom."]}, "run_times": {"this_property": ["Our DFT code, r²SCAN+rVV10 single point with density of states (12 atoms, 432 k-points, 1,587-point k-mesh for the density of states): 57 s on 16 vCPUs (AMD EPYC)."]}}